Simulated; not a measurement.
{"formula": "Y2Hf2O5Se2", "space_group": "I4/mmm", "property": "point defect", "of": {"defect": "O on Se's site"}, "method": {"name": "DD-RSH-CAM supercell at one k-point, with the atoms held where r²SCAN left them after a search in PBEsol, and corrected for its size", "program": "VASP 6.6.1, with our DFT code for the band gap and the permittivities, and pydefect 0.10.1 for the correction"}, "notes": ["Charges from +2 to −2 were calculated, in a supercell of 99 atoms whose images lie 11.8 Å apart. There, at one mean-value k-point, away from Γ, VASP relaxed 17 defect structures with PBEsol, and then, with r²SCAN, the best at each charge that the defect held. A relaxation stops, often at its first step in the second functional, once it is predicted to gain under 4 meV more in the first or 8 meV in the second, and that gain is counted. One that runs out of steps may have up to 50 meV left. The size correction (after Kumagai and Oba) uses a static permittivity of 13.2 to 16.7 by axis.", "An electron that might trap itself beside it wasn't sought. Only the nearest neighbours are listed, so longer bonds may be left out.", "The remaining notes are on the crystal's structure and ground state.", "The gap in r²SCAN is typically 20 to 30% too narrow, by our tests.", "With spin–orbit coupling a gap in r²SCAN is usually too narrow, so it needn't be nearer the real one than the gap without."], "values": {"host_band_gap_eV": 3.61, "stable_charges": [0], "transition_levels": []}, "structure": {"cell": {"a": 3.944, "c": 24.362}, "sites": [["Y", "4e", 0, 0, 0.3343], ["Hf", "4e", 0, 0, 0.0796], ["O", "2a", 0, 0, 0], ["O", "8g", 0, 0.5, 0.1031], ["Se", "4e", 0, 0, 0.2065]], "relaxed_in": "r²SCAN", "starting_structure": "a calculated one, made by putting other elements into a structure from the Materials Project or the Crystallography Open Database and relaxing it with the learned potential PET-OMat"}, "ground_state": {"method": "r²SCAN", "program": "our DFT code", "energy_above_hull_meV_per_atom": 35, "magnetic_order": "none"}, "notes_on_the_results": {"notes": ["VASP then ran DD-RSH-CAM on one of the defect's structures and on the perfect cell, with the atoms held. Those are the states that were stable in r²SCAN or might become so, and the hybrid hasn't tested any other charge. The valence-band top is the perfect cell's highest level, moved by r²SCAN's step from its k-point to the true top, and the gap of 3.6 eV is DD-RSH-CAM's by our DFT code. These values leave out spin–orbit coupling, which narrows the ground state's gap by 0.14 eV. DD-RSH-CAM's share of exact exchange falls from 100% at short range to 19% at long range, which is the inverse of the crystal's electronic permittivity, and is half way between at 0.4 Å. Where a band edge is made of d levels whose shell isn't full, DD-RSH-CAM's gap can be far too wide: by 1 to 3 eV in the monoxides from MnO to NiO (Liu et al., 2020, J. Phys.: Condens. Matter 32, 015502). In our tests it is 0.7 eV too wide in TiO₂, whose shell is empty, and in LiCoO₂, whose cobalt has no moment, it is 6.5 eV where HSE06 gives 4.2.", "The defect is neutral at every Fermi level, with no level found in the gap. No positive state was found to be stable in the gap. No negative state was found to be stable in the gap.", "Counting from the valence-band top, the study from r²SCAN's energies, in HSE06's gap of 3.1 eV, has no level in the gap.", "At a charge of 0, it has 1 Hf at 2.27 Å, 3 Y at 2.28 to 3.16 Å and 4 O at 2.53 to 2.91 Å, where Se had 5 Y at 2.96 to 3.12 Å, 1 Hf at 3.09 Å, 4 O at 3.20 Å and 4 Se at 3.50 Å (of which 2 Y are now 3.16 to 4.10 Å away and 4 Se are now 3.76 to 4.16 Å away), and lies 0.9 Å off the site."], "on_the_method": {"known_error": "This sort of defect wasn't checked systematically, but donors' levels deeper than 0.1 eV were 0.4 eV from measured ones on average, and anion vacancies' 0.2 eV."}}, "run_times": {"this_property": ["Our DFT code, r²SCAN DFPT permittivity and Born charges with their ground state (11 atoms, 100 k-points, further k-points of its own for the field's response): 57 s on 4 vCPUs (Intel Xeon 6975P-C).", "Our DFT code, RPA@r²SCAN dielectric matrix at one q-point with its ground state (11 atoms, 9 k-points, 790 empty bands, 150 eV screening cutoff): 8 s on 16 vCPUs (AMD EPYC).", "Our DFT code, DD-RSH-CAM single point (11 atoms, 49 k-points): 36 s on 16 vCPUs (AMD EPYC).", "Our DFT code, HSE06 single point (11 atoms, 49 k-points): 27 s on 16 vCPUs (AMD EPYC).", "Our DFT code, r²SCAN single point with band energies (11 atoms, 144 k-points, bands at 4 k-points): 10 s on 4 vCPUs (AMD EPYC).", "Our DFT code, r²SCAN DFPT Γ-point phonons, permittivity and Born charges with their ground state (11 atoms, 100 k-points, further k-points of its own for the field's response): 35 s on 16 vCPUs (AMD EPYC).", "pydefect, finite-size charge corrections, 17 runs: 2 to 8 s each on 4 vCPUs, summing to 47 s.", "Its runs, timed or not, include those on the perfect crystal, and the semilocal search for the defect's structures."]}}